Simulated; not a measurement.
{"formula": "La5Ru2", "space_group": "C2/c", "property": "phonon-limited electrical resistivity", "method": {"name": "Harmonic phonons and their coupling to the electrons by linear response in r²SCAN, without spin–orbit coupling, and then the Boltzmann equation, whose result our own script scales to the converged plasma energy", "program": "dft", "known_error": "In our tests it gave 0.35 to 1.6 times the measured resistivities of 37 compounds, and typically 0.85 times."}, "notes": ["The mesh of phonons stands for a supercell 13 Å wide. The electrons' smearing of 0.4 eV, with which the phonons were calculated, can hide a weak charge-density wave. For the sums over the Fermi surface, the phonons and their coupling were interpolated onto a much denser mesh.", "The resistivity that is given without an axis is the inverse of the conductivity's mean over directions, the mean free path is a mean too, and the plasma energy a root mean square.", "In our tests on 20 superconductors, λ in r²SCAN was typically 1.5 times the value inferred from experiment."], "caution": "Some of these results are doubtful; see the notes after them.", "structure": {"cell": {"a": 16.896, "b": 6.849, "c": 7.305, "beta": 93.37}, "sites": [["La", "4e", 0, 0.073, 0.25], ["La", "8f", 0.0929, 0.3856, 0.8955], ["La", "8f", 0.2145, 0.0709, 0.3309], ["Ru", "8f", 0.1103, 0.2241, 0.5855]], "relaxed_in": "r²SCAN", "starting_structure": "a calculated one from the Materials Project"}, "values": {"resistivity_300K_microohm_cm": 280, "principal_resistivity_300K_microohm_cm": [220, 320, 340], "directions_of_principal_resistivity": ["along b", "at 10° to c", "at 7° to a"], "resistivity_rise_300K_percent_per_K": 0.34, "resistivity_77K_microohm_cm": 63, "resistivity_of_8nm_wire_along_best_of_three_axes_300K_microohm_cm": 240, "current_weighted_mean_free_path_300K_nm": 1.1, "drude_lifetime_300K_fs": 4.5, "electronic_thermal_conductivity_by_wiedemann_franz_300K_W_per_m_K": 2.6, "plasma_energy_eV": 2.0, "principal_plasma_energy_eV": [1.8, 1.8, 2.3], "directions_of_principal_plasma_energy": ["at 36° to a", "at 39° to c", "along b"], "root_mean_square_fermi_speed_1e6_m_per_s": 0.22, "states_of_both_spins_at_fermi_level_per_eV_per_atom": 0.91, "electron_phonon_coupling_lambda": 0.87, "transport_electron_phonon_coupling": 0.88, "phonon_energy_below_which_half_of_the_transport_coupling_lies_meV": 7.4, "phonon_energy_below_which_half_of_the_resistivity_at_77K_lies_meV": 7.1}, "ground_state": {"method": "r²SCAN", "program": "dft", "energy_above_hull_meV_per_atom": 6, "magnetic_order": "none"}, "notes_on_the_results": {"notes": ["In μΩ cm, the resistivity is 1207 times the transport coupling, λ_tr, over the square of the plasma energy in eV, times 0.99 for how fully 300 K excites the phonons, and times 1.03 for the rest: the current favours the states that scatter least, and the bands change within kT of the Fermi level. The rise with temperature and the value at 77 K are by Ziman's formula, which at 77 K lay 10 to 80% above the full Boltzmann equation in our tests.", "The mean free path is so short that a real crystal's resistivity would begin to saturate, below the value given. The wire is a square one along b, the best of three directions at right angles, whose walls scatter every electron diffusely. Wires in other directions may differ: in our two tests on cubic metals, they gave up to 7% more in NiAl, and about twice as much in ReO₃.", "The mean free path isn't scaled to the converged plasma energy, and its convergence with the mesh for the Fermi surface wasn't checked. With an eighth of the points on the mesh for the Fermi surface, the resistivity comes out within 1%, and the wire's differs by 1%. The full mesh's density of states is within 3% of the converged one. The phonons' own mesh wasn't refined. At q = (0.5, 0.5, 0), q = (0.5, 0.5, −0.5), q = (1, 0, 0) and q = (1, 0, −0.5) in the reciprocal axes of the cell that is given, where a distortion would double the primitive cell, the phonons are merely interpolated, so an instability there could be missed."]}, "run_times": {"this_property": ["r²SCAN single point (14 atoms, 30 k-points): 16 s on 4 vCPUs (AMD EPYC).", "r²SCAN single point (14 atoms, 200 k-points): 18 s on 16 vCPUs (AMD EPYC).", "r²SCAN relaxation (14 atoms, 100 k-points, 2 steps): 9 s on 16 vCPUs (AMD EPYC).", "r²SCAN DFPT electron–phonon coupling with its ground state, Boltzmann resistivity and Eliashberg equations (14 atoms, 48 k-points, 6-point q-mesh, 1,296-point fine k- and q-mesh): 64 min on 60 vCPUs (Intel Xeon).", "Together these used 64 vCPU-hours."]}}